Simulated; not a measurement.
{"formula": "Am4OBr6", "space_group": "P6_3mc", "property": "electric field gradients and quadrupole couplings", "method": {"name": "r²SCAN+rVV10", "program": "dft", "known_error": "In our tests on 74 crystals, none a known magnet or with a U, 83 quadrupole couplings lay typically 10% from the measured ones, but small ones can be far off, and in four salts with nearly degenerate d orbitals Fe's Mössbauer splittings were mostly 1.6 to 3 times too large."}, "notes": ["The gradients are for atoms at rest. Vzz is the tensor's principal value of largest size. A coupling is the size of eQVzz/h, for the isotope's tabulated quadrupole moment Q (Stone, IAEA, INDC(NDS)-0833, 2021). A site's number counts its element's sites in the structure's order.", "Spin–orbit coupling is left out, which can move the gradients at and beside Am. In our tests it moved some heavy elements' by next to nothing, and Bi's in Bi₂Se₃ by over half.", "The gradients are those of the magnetic state, whose order, uneven filling of the orbitals or slight distortion can give a site a gradient or an asymmetry that the structure's symmetry forbids. Where it makes a site's atoms differ, the largest is given. An NQR line leaves out the hyperfine field of that order, which would split it.", "The remaining notes are on the crystal's structure and ground state.", "Nearly all the compounds of Am from which the hull is built are copies of like elements' compounds, so a missing competing phase is likelier than usual.", "A partly filled 5f shell has several states in r²SCAN, and a calculation can end in one that is up to 0.1 eV per atom above the lowest, with another gap and another ranking of the magnetic orders. In our tests against measurement, r²SCAN bound trivalent americium too weakly, by about 0.8 eV for each Am atom, and tetravalent by 0.4. So it can make americium divalent where it really isn't.", "The ground state's moments on americium are the spins alone, without the orbital moments that spin–orbit coupling brings. In trivalent americium, the usual kind, the orbital moment cancels the spin, so americium may really have no moment.", "r²SCAN puts the filled 5f levels of americium too high and the empty ones too low, so the real gap may be much wider than r²SCAN's, as it was by 1.5 to 2 eV in our tests of three dioxides.", "The ground state's two gaps alone don't show whether spin–orbit coupling has inverted the bands.", "With spin–orbit coupling a gap in r²SCAN+rVV10 is usually too narrow, unless the bands are inverted, so it needn't be nearer the real one than the gap without.", "r²SCAN+rVV10 can choose the wrong magnetic order, or give one to a crystal that really has none."], "caution": "The crystal's structure or ground state is in some doubt; see the notes after the results.", "structure": {"cell": {"a": 9.743, "c": 7.381}, "sites": [["Am", "2b", "1/3", "2/3", 0], ["Am", "6c", 0.2001, 0.7999, 0.4177], ["O", "2b", "1/3", "2/3", 0.3169], ["Br", "6c", 0.1387, 0.8613, 0.028], ["Br", "6c", 0.4676, 0.5324, 0.7114]], "relaxed_in": "r²SCAN+rVV10", "starting_structure": "a guess, made by putting other elements into another crystal's structure, with its cell estimated from like compounds, by learned potentials and a fit to DFT's volumes"}, "values": {"sites": {"Am1": {"Vzz_1e21_V_per_m2": null}, "Am2": {"Vzz_1e21_V_per_m2": null}, "O": {"Vzz_1e21_V_per_m2": 0.64, "asymmetry": 0.0, "isotope": "17O", "quadrupole_coupling_size_MHz": 0.395, "highest_NQR_line_MHz": 0.119}, "Br1": {"Vzz_1e21_V_per_m2": -3.36, "asymmetry": 0.74, "Vzz_axis": "at 65° to its shortest bond (to Am)", "isotope": "79Br", "quadrupole_coupling_size_MHz": 25.1, "highest_NQR_line_MHz": 13.6}, "Br2": {"Vzz_1e21_V_per_m2": 6.09, "asymmetry": 0.34, "Vzz_axis": "at 86° to its shortest bond (to Am)", "isotope": "79Br", "quadrupole_coupling_size_MHz": 45.5, "highest_NQR_line_MHz": 23.2}}}, "ground_state": {"method": "r²SCAN+rVV10", "program": "dft", "energy_above_hull_meV_per_atom": 0, "magnetic_order": "ferromagnetic"}, "notes_on_the_results": {"notes": ["In 10²¹ V/m², Vzz comes out as −49.5 (asymmetry 0.00) at Am1 and −40.2 (asymmetry 0.13) at Am2. That isn't given as a value, since the f shell may be partly filled, and this calculation can't be relied on for which of its orbitals are filled.", "By Löwdin's projections, Br1's p orbital along the axis of Vzz holds 1.80 electrons, and the two across it 1.76 each on average; Br2's p orbital along the axis of Vzz holds 1.73 electrons, and the two across it 1.77 each on average. These counts move charge from anions to cations, so they compare only between sites with like neighbours, and to about 0.03 electron. In our tests an imbalance of under 0.2 electron followed the gradient poorly.", "The remaining notes are on the crystal's structure and ground state.", "The gap depends on the magnetic order: on the k-points of the final runs in r²SCAN+rVV10, an order with opposed spins at +5.4 meV per Am has a gap about 0.3 eV wider than the given order's."]}, "run_times": {"this_property": ["r²SCAN+rVV10 single point with electric field gradients (22 atoms, 96 k-points, spin-polarised): 2.4 min on 16 vCPUs (Intel Xeon).", "r²SCAN+rVV10 single point (22 atoms, 96 k-points, spin-polarised): 57 s on 16 vCPUs (AMD EPYC).", "Together these used 53 vCPU-minutes."]}}